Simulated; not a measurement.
{"formula": "Cs2HgCl4", "space_group": "Pnma", "property": "the elastic constants, and the bulk, shear and Young's moduli", "method": {"name": "small strains, starting from the crystal as relaxed in PBEsol", "program": "our DFT code", "run_in": "PBEsol", "as_run": ["Our DFT code strained the relaxed crystal, in PBEsol."], "in_general": "The cell is strained slightly along each independent direction, its atoms are relaxed, and the elastic constants are read from the stresses, in the ground state's own method and magnetic order. The moduli are Hill's means for a dense polycrystal at 0 K. They say how a perfect crystal gives at first, and nothing of when it yields or breaks. Our DFT code, VASP or ABINIT gives the forces and stresses, and our own scripts fit the constants to them. Outside our DFT code they also relax the atoms, and they correct VASP's stress for its cutoff."}, "notes": ["Our DFT code strained the relaxed crystal, in PBEsol."], "caution": "Some of these results are doubtful; see the notes after them.", "values": {"bulk_modulus_in_GPa": null, "shear_modulus_in_GPa": null, "Young's_modulus_in_GPa": null}, "structure": {"cell": {"a": 9.764, "b": 7.468, "c": 13.658}, "sites": [["Cs", "4c", 0.017, 0.25, 0.1784], ["Cs", "4c", 0.3865, 0.25, 0.9305], ["Hg", "4c", 0.2884, 0.25, 0.5742], ["Cl", "4c", 0.0377, 0.25, 0.9196], ["Cl", "4c", 0.1801, 0.25, 0.4058], ["Cl", "8d", 0.1728, 0.5142, 0.6496]], "relaxed_in": "PBEsol", "starting_structure": "a calculated one from the Materials Project"}, "notes_on_the_results": {"notes": ["Stiffness: a strain of about 1% moves atoms by up to 0.18 Å, too far for the stresses to be taken as linear in it, so there are no reliable elastic constants. The crystal is very soft along that motion, or unstable. Atoms of the site Cl1 move furthest, one of them roughly along b, under the strain ε₁ = −1%, ε₄ = −1.5% (x along a and y in the plane of a and b).", "A linear fit to the stresses all the same gives, in GPa, C₁₁ = 30.4, C₁₂ = 7.7, C₁₃ = 6.4, C₂₂ = 15.9, C₂₃ = 5.1, C₃₃ = 10.8, C₄₄ = −2.8, C₅₅ = 4.2, C₆₆ = 1.5 (atoms relaxed under strains of about 1%, x along a and y in the plane of a and b). By those the crystal would be mechanically unstable. These numbers may be far off, and don't count as results."]}, "run_times": {"this_calculation": ["Our DFT code, PBEsol relaxation in a fixed cell for the elastic constants, 6 runs (28 atoms, 24 k-points): from 19 s (4 steps) to 81 s (6 steps) on 16 vCPUs, summing to 4.5 min."]}}